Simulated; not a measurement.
{"formula": "C12H10O2PbS2", "space_group": "P2_1/c", "property": "orbital make-up of the electronic states", "method": {"name": "r²SCAN+rVV10, with Löwdin's projections of the states", "program": "our DFT code", "known_error": "In our tests on 61 crystals, our DFT code and VASP agreed within 0.05 eV on a centre and 1 point on a share nine times in ten, but another choice of orbitals often changes a share by 10 to 60% of itself, and typically moves a centre by 0.1 eV, or by 0.3 for an early metal's d and 0.7 for a metal's p."}, "notes": ["Our DFT code projects the states on free atoms' orbitals, made orthogonal by Löwdin's method, and our own script averages over energy, so counts and shares are approximate.", "A shell's centre is the mean energy of the middle 80% of its filled states, over all its element's atoms, and its marks are the means around their 10% and 90% points. Its count includes its share of the bonds, so a formally empty shell has one too.", "Energies are from the valence-band top, and states are counted down to −12 eV, or −17 for Pb 6s. A shell may have gaps between its marks, so its centre is a mean and needn't be a level. Weight in a distant band can pull a mark far out, and the centre too.", "The shares of the highest filled and the lowest empty state are means over any states that are degenerate with them. Those within 0.3 eV can differ, since a flatter band nearby can outweigh that state.", "The rest of the states lies in shells that aren't named, such as most elements' outer s, or in no orbital, as between the atoms.", "These states are calculated without spin–orbit coupling, which would split Pb 6p.", "The remaining notes are on the crystal's structure and ground state.", "Without spin–orbit coupling, the gap in r²SCAN+rVV10 of a compound of Pb, Bi or Po can be far wider than the real one, as it is in PbTe and Bi₂Te₃.", "With spin–orbit coupling a gap in r²SCAN+rVV10 is usually too narrow, so it needn't be nearer the real one than the gap without."], "caution": "Some of these results are doubtful; see the notes after them.", "structure": {"cell": {"a": 14.987, "b": 5.11, "c": 7.554, "beta": 97.71}, "sites": [["Pb", "2a", 0, 0, 0], ["H", "4e", 0.1932, 0.1408, 0.7084], ["H", "4e", 0.2325, 0.6422, 0.5048], ["H", "4e", 0.3529, 0.1419, 0.6652], ["H", "4e", 0.3927, 0.6445, 0.4637], ["H", "4e", 0.491, 0.335, 0.7531], ["C", "4e", 0.2007, -0.0009, 0.3576], ["C", "4e", 0.2364, 0.2985, 0.7645], ["C", "4e", 0.2581, 0.7008, 0.9295], ["C", "4e", 0.3267, 0.2975, 0.741], ["C", "4e", 0.3485, 0.7001, 0.9072], ["C", "4e", 0.3828, 0.0013, 0.3126], ["O", "4e", 0.4719, -0.0083, 0.2892], ["S", "4e", 0.0853, 0.502, 0.8846]], "relaxed_in": "r²SCAN+rVV10", "starting_structure": "a measured one from the Crystallography Open Database"}, "values": {"filled_shells": {"Pb 6s": {"electrons_per_atom": 2.0, "centre_eV": -7.31, "lower_mark_eV": -8.8, "upper_mark_eV": -2.0}, "Pb 6p": {"electrons_per_atom": 1.3, "centre_eV": -2.94, "lower_mark_eV": -6.6, "upper_mark_eV": -1.0}, "H 1s": {"electrons_per_atom": 0.6, "centre_eV": -6.96, "lower_mark_eV": -10.9, "upper_mark_eV": -3.9}, "C 2p": {"electrons_per_atom": 2.8, "centre_eV": -5.52, "lower_mark_eV": -10.2, "upper_mark_eV": -1.7}, "O 2p": {"electrons_per_atom": 4.6, "centre_eV": -6.09, "lower_mark_eV": -10.2, "upper_mark_eV": -2.6}, "S 3p": {"electrons_per_atom": 4.3, "centre_eV": -2.66, "lower_mark_eV": -6.4, "upper_mark_eV": -0.5}}, "shares_within_0.3_eV_of_the_valence_band_top_percent": {"S 3p": 55, "C 2p": 29, "Pb 6s": 8, "O 2p": 5, "Pb 6p": 1, "the rest": 2}, "shares_within_0.3_eV_of_the_conduction_band_bottom_percent": {"Pb 6p": 76, "S 3p": 9, "C 2p": 5, "the rest": 8}, "shares_of_the_highest_filled_state_percent": {"S 3p": 63, "C 2p": 20, "Pb 6s": 12, "O 2p": 3, "the rest": 1}, "shares_of_the_lowest_empty_state_percent": {"Pb 6p": 79, "S 3p": 7, "C 2p": 5, "the rest": 9}}, "ground_state": {"method": "r²SCAN+rVV10", "program": "our DFT code", "energy_above_hull_meV_per_atom": 184, "magnetic_order": "none"}, "notes_on_the_results": {"notes": ["What a shell has below the lowest energy that is counted, as in the 2s bands of N, O and F, is left out, so its count can be short. That limit may run through a band here, so the marks and centres of H 1s, C 2p and O 2p may depend on it.", "The remaining notes are on the crystal's structure and ground state.", "The crystal's relaxation moved far from the starting structure."]}, "run_times": {"this_property": ["Our DFT code, r²SCAN+rVV10 single point with density of states (54 atoms, 60 k-points, 352-point k-mesh for the density of states): 92 s on 16 vCPUs (AMD EPYC)."]}}